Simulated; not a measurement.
{"series": "Capture at the levels of Zr_Ga–v_Ga in β-Ga₂O₃", "what_changes": "the charge", "about": "These values are gathered from the members' own records, and the series may have further members that aren't given here. A pair of members is compared in the methods that have both. The methods disagree on it if two put it in opposite orders, each by more than any stated margin, and it's otherwise too close to tell if one is within that margin. Signs are counted likewise. A percentage is null where the mean size is within the margin. Agreement between methods doesn't show that they're right.", "quantities": [{"quantity": "the level above the valence band, in eV", "methods_and_checks": ["DFT, in supercells of 120 to 224 sites, with the screened hybrid HSE06, r²SCAN with 1/ε∞ of exact exchange (DD-r²SCAN), the middle-range hybrid HISS and plain r²SCAN. Each has its own band edges and its own curves, along the line between the two charges' minima. A small v is a vacancy. HSE06's levels passed their lab check, missing 55 measured ones, mostly in Si, Ge and GaN, by 0.13 eV on average (10% of the gap), while HISS's and r²SCAN's failed it. HSE06's differences within a host missed by 0.14 eV, nearly their own mean size, its only three in oxides were about 0.4 eV too shallow, and no gate oxide or silicon nitride was checked."], "members": [{"member": "(+2/+1)", "note": "It lies on site 1 of Ga's 2 kinds (4 O at a mean 1.84 Å in the crystal) and site 1 of Ga's 2 kinds (4 O at a mean 1.84 Å in the crystal). +1 is never the stable charge. Its own record has further notes. Its +2 is a form that was reached from a neighbouring charge, 0.45 eV (11% of the gap) under the search's, and other members may have such a form uncounted. The search for starts, in HSE06 or r²SCAN, met a state well under its own lowest Zr_Ga–v_Ga(+2), at this charge or another, in which the host had rearranged further or another defect had formed. That state wasn't taken as a start.", "HSE06": 1.22, "DD-r²SCAN": 1.96, "HISS": 1.8, "r²SCAN": 0.33}, {"member": "(0/-1)", "note": "It lies on site 1 of Ga's 2 kinds (4 O at a mean 1.84 Å in the crystal) and site 1 of Ga's 2 kinds (4 O at a mean 1.84 Å in the crystal). -1 is never the stable charge. Its own record has further notes. In Zr_Ga–v_Ga(0), Zr has left its site. In Zr_Ga–v_Ga(-1), Zr has left its site. Its -1 is a form that was reached from a neighbouring charge, 0.21 eV (5% of the gap) under the search's, and other members may have such a form uncounted.", "HSE06": 1.89, "DD-r²SCAN": 2.74, "HISS": 2.58, "r²SCAN": 1.02}], "agreement": {"margin": 0.03, "all methods": {"on_each_member's_sign": {"disagree": 0}, "on_each_pair's_order": {"disagree": 0}}, "DD-r²SCAN against HSE06": {"on_each_member's_sign": {"disagree": 0}, "on_each_pair's_order": {"disagree": 0}, "mean_difference": 0.795, "mean_absolute_difference_as_percent_of_the_mean_size": 51.1, "mean_absolute_difference_in_changes_between_members_as_percent_of_their_mean_size": 16.4}, "HISS against HSE06": {"on_each_member's_sign": {"disagree": 0}, "on_each_pair's_order": {"disagree": 0}, "mean_difference": 0.635, "mean_absolute_difference_as_percent_of_the_mean_size": 40.8, "mean_absolute_difference_in_changes_between_members_as_percent_of_their_mean_size": 16.4}, "r²SCAN against HSE06": {"on_each_member's_sign": {"disagree": 0}, "on_each_pair's_order": {"disagree": 0}, "mean_difference": -0.88, "mean_absolute_difference_as_percent_of_the_mean_size": 56.6, "mean_absolute_difference_in_changes_between_members_as_percent_of_their_mean_size": 3.0}}}, {"quantity": "the mean of the two charges' relaxation energies, in eV", "methods_and_checks": ["DFT, in supercells of 120 to 224 sites, with the screened hybrid HSE06, r²SCAN with 1/ε∞ of exact exchange (DD-r²SCAN), the middle-range hybrid HISS and plain r²SCAN. Each has its own band edges and its own curves, along the line between the two charges' minima. A small v is a vacancy. These missed their lab check: 20 in HSE06, mostly in GaN, were too large by 0.17 eV on average (53% of their mean), as an offset and not a factor, though changes within a host were good to 28%."], "members": [{"member": "(+2/+1)", "note": "It lies on site 1 of Ga's 2 kinds (4 O at a mean 1.84 Å in the crystal) and site 1 of Ga's 2 kinds (4 O at a mean 1.84 Å in the crystal). +1 is never the stable charge. Its own record has further notes. Its +2 is a form that was reached from a neighbouring charge, 0.45 eV (11% of the gap) under the search's, and other members may have such a form uncounted. r²SCAN's rests on an extended curve.", "HSE06": 1.99, "DD-r²SCAN": 2.15, "HISS": 2.23, "r²SCAN": 1.67}, {"member": "(0/-1)", "note": "It lies on site 1 of Ga's 2 kinds (4 O at a mean 1.84 Å in the crystal) and site 1 of Ga's 2 kinds (4 O at a mean 1.84 Å in the crystal). -1 is never the stable charge. Its own record has further notes. In Zr_Ga–v_Ga(0), Zr has left its site. In Zr_Ga–v_Ga(-1), Zr has left its site. Its -1 is a form that was reached from a neighbouring charge, 0.21 eV (5% of the gap) under the search's, and other members may have such a form uncounted. r²SCAN's rests on an extended curve.", "HSE06": 1.27, "DD-r²SCAN": 1.39, "HISS": 1.44, "r²SCAN": 0.9}], "agreement": {"margin": 0.03, "all methods": {"on_each_member's_sign": {"disagree": 0}, "on_each_pair's_order": {"disagree": 0}}, "DD-r²SCAN against HSE06": {"on_each_member's_sign": {"disagree": 0}, "on_each_pair's_order": {"disagree": 0}, "mean_absolute_difference_as_percent_of_the_mean_size": 8.6, "mean_absolute_difference_in_changes_between_members_as_percent_of_their_mean_size": 5.6}, "HISS against HSE06": {"on_each_member's_sign": {"disagree": 0}, "on_each_pair's_order": {"disagree": 0}, "mean_difference": 0.205, "mean_absolute_difference_as_percent_of_the_mean_size": 12.6, "mean_absolute_difference_in_changes_between_members_as_percent_of_their_mean_size": 9.7}, "r²SCAN against HSE06": {"on_each_member's_sign": {"disagree": 0}, "on_each_pair's_order": {"disagree": 0}, "mean_difference": -0.345, "mean_absolute_difference_as_percent_of_the_mean_size": 21.2, "mean_absolute_difference_in_changes_between_members_as_percent_of_their_mean_size": 6.9}}}, {"quantity": "the classical barrier to capturing an electron, in eV, where the level is in the gap and the curves give one under 2.5", "methods_and_checks": ["DFT, in supercells of 120 to 224 sites, with the screened hybrid HSE06, r²SCAN with 1/ε∞ of exact exchange (DD-r²SCAN), the middle-range hybrid HISS and plain r²SCAN. Each has its own band edges and its own curves, along the line between the two charges' minima. A small v is a vacancy. These missed their lab check: half of 16 in HSE06 were 0.12 to 2.3 eV where the measured activation energy is under 0.09, so a high one doesn't show that the real capture is slow."], "members": [{"member": "(+2/+1)", "note": "It lies on site 1 of Ga's 2 kinds (4 O at a mean 1.84 Å in the crystal) and site 1 of Ga's 2 kinds (4 O at a mean 1.84 Å in the crystal). +1 is never the stable charge. Its own record has further notes. Its +2 is a form that was reached from a neighbouring charge, 0.45 eV (11% of the gap) under the search's, and other members may have such a form uncounted. HSE06's, DD-r²SCAN's and r²SCAN's rest on an extended curve.", "HSE06": 0.04, "r²SCAN": 0.05}, {"member": "(0/-1)", "note": "It lies on site 1 of Ga's 2 kinds (4 O at a mean 1.84 Å in the crystal) and site 1 of Ga's 2 kinds (4 O at a mean 1.84 Å in the crystal). -1 is never the stable charge. Its own record has further notes. In Zr_Ga–v_Ga(0), Zr has left its site. In Zr_Ga–v_Ga(-1), Zr has left its site. Its -1 is a form that was reached from a neighbouring charge, 0.21 eV (5% of the gap) under the search's, and other members may have such a form uncounted. HSE06's, DD-r²SCAN's and HISS's rest on an extended curve."}]}, {"quantity": "the classical barrier to capturing a hole, in eV, where the level is in the gap and the curves give one under 2.5", "methods_and_checks": ["DFT, in supercells of 120 to 224 sites, with the screened hybrid HSE06, r²SCAN with 1/ε∞ of exact exchange (DD-r²SCAN), the middle-range hybrid HISS and plain r²SCAN. Each has its own band edges and its own curves, along the line between the two charges' minima. A small v is a vacancy. These missed their lab check: half of 16 in HSE06 were 0.12 to 2.3 eV where the measured activation energy is under 0.09, so a high one doesn't show that the real capture is slow."], "members": [{"member": "(+2/+1)", "note": "It lies on site 1 of Ga's 2 kinds (4 O at a mean 1.84 Å in the crystal) and site 1 of Ga's 2 kinds (4 O at a mean 1.84 Å in the crystal). +1 is never the stable charge. Its own record has further notes. Its +2 is a form that was reached from a neighbouring charge, 0.45 eV (11% of the gap) under the search's, and other members may have such a form uncounted. HSE06's, DD-r²SCAN's, HISS's and r²SCAN's rest on an extended curve.", "HSE06": 0.04, "DD-r²SCAN": 0.0, "HISS": 0.01}, {"member": "(0/-1)", "note": "It lies on site 1 of Ga's 2 kinds (4 O at a mean 1.84 Å in the crystal) and site 1 of Ga's 2 kinds (4 O at a mean 1.84 Å in the crystal). -1 is never the stable charge. Its own record has further notes. In Zr_Ga–v_Ga(0), Zr has left its site. In Zr_Ga–v_Ga(-1), Zr has left its site. Its -1 is a form that was reached from a neighbouring charge, 0.21 eV (5% of the gap) under the search's, and other members may have such a form uncounted. HSE06's, DD-r²SCAN's, HISS's and r²SCAN's rest on an extended curve.", "HSE06": 0.09, "r²SCAN": 0.0}]}]}